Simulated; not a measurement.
{"formula": "ZrCoZn2", "space_group": "Pmmn", "property": "electric field gradients and quadrupole couplings", "method": {"name": "r²SCAN", "program": "dft", "known_error": "In our tests on 74 crystals, none a known magnet or with a U, 83 quadrupole couplings lay typically 10% from the measured ones, but small ones can be far off, and in four salts with nearly degenerate d orbitals Fe's Mössbauer splittings were mostly 1.6 to 3 times too large."}, "notes": ["The gradients are for atoms at rest. Vzz is the tensor's principal value of largest size. A coupling is the size of eQVzz/h, for the isotope's tabulated quadrupole moment Q (Stone, IAEA, INDC(NDS)-0833, 2021).", "The remaining notes are on the crystal's structure and ground state.", "r²SCAN puts the magnetic metals Cr, Fe and Co too low in energy beside many of their compounds, so one that has been made can seem unstable, most of all where that element is among its competing phases.", "r²SCAN can give a metal moments that are too large, or that the real one lacks, and can choose the wrong order."], "caution": "Some of these results are doubtful; see the notes after them.", "structure": {"origin_choice": 2, "cell": {"a": 4.117, "b": 5.364, "c": 5.516}, "sites": [["Zr", "2a", 0.25, 0.25, 0.0799], ["Co", "2b", 0.25, 0.75, 0.2329], ["Zn", "4e", 0.25, 0.0045, 0.627]], "relaxed_in": "r²SCAN", "starting_structure": "a calculated one from the Alexandria database"}, "values": {"sites": {"Zr": {"Vzz_1e21_V_per_m2": -7.41, "asymmetry": 0.31, "isotope": "91Zr", "quadrupole_coupling_size_MHz": 31.5, "highest_NQR_line_MHz": 9.29}, "Co": {"Vzz_1e21_V_per_m2": -3.68, "asymmetry": 0.97, "isotope": "59Co", "quadrupole_coupling_size_MHz": 37.4, "highest_NQR_line_MHz": 7.19}, "Zn": {"Vzz_1e21_V_per_m2": 5.64, "asymmetry": 0.12, "isotope": "67Zn", "quadrupole_coupling_size_MHz": 16.6, "highest_NQR_line_MHz": 4.98}}}, "ground_state": {"method": "r²SCAN", "program": "dft", "energy_above_hull_meV_per_atom": 71, "magnetic_order": "antiferromagnetic"}, "notes_on_the_results": {"notes": ["By Löwdin's projections, Co's d orbitals hold 7.94 electrons, and dxy + dx²−y² − (dxz + dyz)/2 − dz² is −0.04, with z along the axis of Vzz. These counts move charge from anions to cations, so they compare only between sites with like neighbours, and to about 0.03 electron. A positive imbalance makes Vzz more positive, but uneven p orbitals, which aren't counted, often outweigh it.", "At Zr and Zn, a coarser mesh of k-points may change the gradient by up to a quarter, or by 0.04 × 10²¹ V/m² where it is small.", "The gradients are those of the magnetic state, whose order, uneven filling of the orbitals or slight distortion can give a site a gradient or an asymmetry that the structure's symmetry forbids. Where it makes a site's atoms differ, the largest is given. Vzz runs from −7.41 to −6.70 at Zr. An NQR line leaves out the hyperfine field of that order, which would split it.", "Where the asymmetry is near 1, Vzz's sign and axis say little.", "The remaining notes are on the crystal's structure and ground state.", "In its magnetic order, a distortion shifts atoms by up to 0.01 Å, which is averaged out in the structure that is given."]}, "run_times": {"this_property": ["r²SCAN single point with electric field gradients, 2 runs (32 atoms, spin-polarised): 2.1 min (120 k-points) and 2.9 min (224 k-points) on 16 vCPUs (Intel Xeon).", "r²SCAN single point (32 atoms, 180 k-points, spin-polarised): 3.3 min on 16 vCPUs (Intel Xeon).", "Together these used 2.2 vCPU-hours."]}}